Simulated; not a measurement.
{"formula": "Pd4Zn3In2", "space_group": "C2/m", "property": "plasma frequency and Fermi velocity", "method": {"name": "r²SCAN", "program": "The DFT code and BoltzTraP2 26.3.1", "known_error": "In our tests on 28 metals, its plasma frequencies missed the measured ones by 13% in the median and were mostly too high, most of all in the magnets Fe and FeSn, at 1.7 and 2.6 times the measured."}, "notes": ["BoltzTraP2 interpolated the bands from 8890 irreducible k-points. The sums over the Fermi surface are at 300 K, without spin–orbit coupling. The plasma frequency is Drude's, unscreened. All electrons are taken to have one mean free path λ, which isn't calculated. Correlations that make electrons heavier are left out."], "structure": {"cell": {"a": 8.357, "b": 4.098, "c": 8.416, "beta": 102.64}, "sites": [["Pd", "4i", 0.0205, 0, 0.3354], ["Pd", "4i", 0.3398, 0, 0.109], ["Zn", "2a", 0, 0, 0], ["Zn", "4i", 0.3479, 0, 0.4424], ["In", "4i", 0.3195, 0, 0.7771]], "relaxed_in": "r²SCAN", "starting_structure": "a calculated one from the Alexandria database"}, "values": {"plasma_frequency_eV": 6.93, "rms_fermi_velocity_1e5_m_per_s": 10.4, "resistivity_times_mean_free_path_1e-16_ohm_m2": 11.1, "lowest_plasma_frequency_eV": 5.67, "highest_plasma_frequency_eV": 8.35, "resistivity_times_mean_free_path_along_best_axis_1e-16_ohm_m2": 7.8, "resistivity_times_mean_free_path_along_worst_axis_1e-16_ohm_m2": 15.2}, "ground_state": {"method": "r²SCAN", "program": "dft", "energy_above_hull_meV_per_atom": 81, "magnetic_order": "none"}, "notes_on_the_results": {"notes": ["The plasma frequency is 8.35 eV at 19° from a, 6.50 along b and 5.67 at 19° from the normal to the ab plane, with a root mean square of 6.93. On their own k-mesh, these sums have 0.27 states per eV and atom at the Fermi level.", "The resistivity times λ is 7.80 × 10⁻¹⁶ Ω m² at 18° from [10−1], 13.1 along b and 15.2 at 18° from [101], with a harmonic mean of 11.1."]}, "run_times": {"this_property": ["r²SCAN single point with band energies, 17 runs (9 atoms, 300 k-points): from 10 s (bands at 164 k-points) to 37 s (bands at 1,054 k-points) on 16 vCPUs (AMD EPYC), summing to 6.0 min.", "BoltzTraP2, band interpolation and Boltzmann transport, 4 runs (9 atoms, 6 bands): from 13 s (414 irreducible k-points) to 63 s (3,162 irreducible k-points) on 4 vCPUs (AMD EPYC), summing to 1.8 min.", "BoltzTraP2, band interpolation and Boltzmann transport (9 atoms, 6 bands, 8,890 irreducible k-points): 3.7 min on 32 vCPUs (AMD EPYC).", "Together these used 3.7 vCPU-hours."]}}